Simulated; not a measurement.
{"formula": "Tl2CeF6", "space_group": "Immm", "property": "orbital make-up of the electronic states", "method": {"name": "r²SCAN, with Löwdin's projections of the states", "program": "our DFT code", "known_error": "In our tests on 61 crystals, our DFT code and VASP agreed within 0.05 eV on a centre and 1 point on a share nine times in ten, but another choice of orbitals often changes a share by 10 to 60% of itself, and typically moves a centre by 0.1 eV, or by 0.3 for an early metal's d and 0.7 for a metal's p."}, "notes": ["Our DFT code projects the states on free atoms' orbitals, made orthogonal by Löwdin's method, and our own script averages over energy, so counts and shares are approximate.", "A shell's centre is the mean energy of the middle 80% of its filled states, over all its element's atoms, and its marks are the means around their 10% and 90% points. Its count includes its share of the bonds, so a formally empty shell has one too.", "What a shell has below the lowest energy that is counted, as in the 2s bands of N, O and F, is left out, so its count can be short.", "Energies are from the valence-band top, and states are counted down to −12 eV, or −17 for Tl 6s. A shell may have gaps between its marks, so its centre is a mean and needn't be a level. Weight in a distant band can pull a mark far out, and the centre too.", "The shares of the highest filled and the lowest empty state are means over any states that are degenerate with them. Those within 0.3 eV can differ, since a flatter band nearby can outweigh that state.", "The rest of the states lies in shells that aren't named, such as most elements' outer s, or in no orbital, as between the atoms. Most metals' empty p shells aren't projected on, so their neighbours' counts and shares take in part of that weight.", "The d shell of Ce is wide enough to take in part of the neighbours' states, so its weight in the filled states can be too high.", "These states are calculated without spin–orbit coupling, which would split Ce 4f and Tl 6p.", "The remaining notes are on the crystal's structure and ground state.", "Without spin–orbit coupling, the gap in r²SCAN of a halide of Tl or Pb is typically about 10% too narrow."], "values": {"filled_shells": {"Tl 6s": {"electrons_per_atom": 1.9, "centre_eV": -1.63, "lower_mark_eV": -4.3, "upper_mark_eV": -0.2}, "Tl 6p": {"electrons_per_atom": 0.4, "centre_eV": -3.07, "lower_mark_eV": -4.1, "upper_mark_eV": -1.7}, "Ce 5d": {"electrons_per_atom": 1.1, "centre_eV": -3.75, "lower_mark_eV": -4.3, "upper_mark_eV": -2.6}, "Ce 4f": {"electrons_per_atom": 0.8, "centre_eV": -2.28, "lower_mark_eV": -3.6, "upper_mark_eV": -0.3}, "F 2p": {"electrons_per_atom": 5.5, "centre_eV": -2.72, "lower_mark_eV": -4.0, "upper_mark_eV": -1.6}}, "shares_within_0.3_eV_of_the_valence_band_top_percent": {"Tl 6s": 61, "F 2p": 33, "Ce 4f": 4, "Ce 5d": 1, "Tl 6p": 1, "the rest": 1}, "shares_within_0.3_eV_of_the_conduction_band_bottom_percent": {"Ce 4f": 96, "F 2p": 4}, "shares_of_the_highest_filled_state_percent": {"Tl 6s": 59, "F 2p": 39, "Ce 4f": 2}, "shares_of_the_lowest_empty_state_percent": {"Ce 4f": 99}}, "structure": {"cell": {"a": 4.076, "b": 6.4, "c": 12.815}, "sites": [["Tl", "4i", 0, 0, 0.3324], ["Ce", "2a", 0, 0, 0], ["F", "4h", 0, 0.307, 0.5], ["F", "8l", 0, 0.2113, 0.1359]], "relaxed_in": "r²SCAN", "starting_structure": "a calculated one, made by putting other elements into a structure from the Materials Project or the Crystallography Open Database and relaxing it with the learned potential PET-OMat"}, "ground_state": {"method": "r²SCAN", "program": "our DFT code", "energy_above_hull_meV_per_atom": 0, "magnetic_order": "none"}, "run_times": {"this_property": ["Our DFT code, r²SCAN single point with density of states (9 atoms, 7×7×7 k-mesh, 14×14×14 k-mesh for the density of states): 25 s on 16 vCPUs (Intel Xeon)."]}}